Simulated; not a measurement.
{"material": "amorphous SiO₂/largely crystalline HfO₂ with an oxide layer of Rb, at 10.9×10¹⁴ cations/cm²", "family": "thinner and thicker dipole layers between amorphous silica and largely crystalline hafnia", "design": {"dopant": "Rb", "codopant": null, "share": 50, "cations": 12}, "added_cations_1e14_per_cm2": {"Rb": 10.88}, "method": "Learned potentials made this structure. NEP89 quenched the two films, and PET-MAD relaxed them, and then, with every mass set to 25 u, melted the middle of the stack at 5000 K, held it at 3200 K for 4.5 ps, cooled it to 1400 K in 9 ps and then to 100 K, and relaxed it. r²SCAN at 500 eV (PAW, Γ point, dipole correction) then relaxed it for up to 12 steps, towards 0.12 eV/Å. Atoms tagged 0 stayed where the potentials put them, and those tagged 2 moved as one body. The undoped stacks' and crystalline oxides' values were calculated beforehand in the DFT code, with the same PAW files. A threshold shift is the vacuum step of a blank, which is the same stack with a layer of HfO₂, less this stack's. The blank's layer has as many cations as this one. What HSE06 adds to the blank is taken from a blank with eight. No cell was tested for whether bonds still join the silica to the hafnia.", "check_against_measurements": "At this dose the method failed its check. With La, Al and Y, mean shifts from the blank were 0.37 V off, where predicting no shift gives 0.29, though the three came out in the measured order. From the stack with no layer, which wasn't the check's zero, they were 0.20 V off. The measured values were interpolated or scaled from other doses, and the other elements and quantities are unchecked at this one. No measured shift was compared for Rb.", "limits": "There is no silicon channel, gate metal or fixed charge, and the layer was put at the interface by hand. The potentials have no explicit long-range electrostatics. PET-MAD's energies favour large dipoles more than r²SCAN's do, so it probably exaggerates differences between layers. The slab's free faces can set its gap. The melt's height is fixed by an assumed volume for each oxide, which the added thickness mostly repeats.", "note": "This is one small glass. Its step scatters from glass to glass by 0.6 to 1.2 V, depending on the layer, so only the mean of many is a prediction. A state's shares are as the DFT code divides it among the atoms, and another division would give other shares.", "zero_of_the_shifts": "The blank only adds HfO₂ to HfO₂, which should shift nothing, yet its vacuum step lies 0.41 ± 0.05 V from that of the stack with no layer, for an unknown cause. So the zero of these shifts is unsure by about that much, and those from the blank were mostly more negative than the measured ones.", "threshold_shift_of_all_cells_V": {"mean": -2.973, "standard_error": 0.124, "cells": 98, "mean_from_the_stack_with_no_layer": -2.576}, "r2SCAN": {"vacuum_step_hafnia_less_silica_eV": 0.79, "slab_gap_eV": 2.898, "highest_filled_state_shares": {"O": 0.94, "Si": 0.02, "Hf": 0.02, "Rb": 0.02}, "lowest_empty_state_shares": {"O": 0.46, "Si": 0.08, "Hf": 0.01, "Rb": 0.45}, "threshold_shift_V": -3.113, "largest_force_left_eV_per_angstrom": 0.075, "dopants": {"Rb": {"effective_coordination_number": 5.13, "oxygen_bond_angstrom": 2.869, "share_of_its_oxygens_on_Si": 0.74, "share_of_its_oxygens_on_Hf": 0.38}}, "Si_O_Si_bridges": 42, "oxygens_on_one_Si": 12, "O_O_bonds": 0}, "structure_from_the_learned_potentials": {"cell_angstrom": [10.5, 10.5, 31.0], "elements": "O O O O O Si Si O Si Si Si Si O O O O O O Si O O O Si O Si Si O Si Si O O O O O O Si O O O O Si O O O O Si Si Si O O O Si Si Si O O O O O O O Si O O O Si O O Si Si O O Hf Hf O Hf Hf O Hf O O O O O Hf O O O O Hf O O Hf Hf Hf Hf Hf O Hf O O Hf Hf O O O O O O O O Hf O O Hf O Hf O O O O O Hf O O Hf O O O O O Hf O O O O Hf O Hf O O O Hf O O Rb Rb Rb Rb O Rb O Rb Rb Rb Rb O Rb Rb O O Rb", "tags": "111000101010110100111100010011000101110011101011010100111101110001110000212121122211121111122121111122212111222222222221211111122122211121121222111111111111111111", "positions_angstrom": [[7.494, 0.608, 9.875], [1.451, 7.761, 9.984], [9.828, 9.735, 10.24], [3.056, 2.138, 5.332], [9.836, 2.84, 7.624], [6.588, 8.017, 8.581], [9.349, 6.86, 12.285], [6.633, 6.939, 7.377], [2.87, 8.242, 9.41], [5.746, 5.693, 6.889], [6.451, 1.496, 10.79], [9.728, 3.36, 6.07], [1.814, 0.254, 11.473], [4.018, 0.363, 15.97], [7.892, 8.933, 8.427], [1.144, 9.703, 13.785], [4.562, 0.267, 6.499], [6.863, 2.815, 7.565], [6.243, 7.102, 11.63], [3.126, 2.455, 16.52], [9.089, 10.116, 14.662], [6.494, 7.243, 9.982], [1.737, 2.535, 6.165], [1.404, 1.349, 7.242], [3.181, 6.99, 6.745], [0.842, 6.216, 10.104], [0.522, 5.616, 8.574], [4.098, 9.515, 7.366], [0.261, 0.383, 10.931], [3.71, 9.786, 12.944], [2.936, 9.624, 8.517], [5.341, 8.984, 8.255], [10.031, 4.957, 6.195], [9.7, 8.418, 12.655], [1.696, 6.51, 6.344], [2.289, 0.077, 13.058], [3.851, 8.537, 10.66], [4.897, 2.535, 14.439], [3.284, 7.019, 8.379], [5.412, 4.876, 8.25], [4.676, 9.527, 11.638], [0.384, 1.616, 9.826], [7.716, 6.719, 12.223], [1.871, 3.975, 6.934], [7.103, 2.216, 12.007], [6.883, 3.196, 5.97], [7.317, 7.964, 18.288], [3.652, 1.124, 17.463], [3.531, 8.483, 6.243], [4.949, 1.248, 18.376], [0.426, 2.668, 5.21], [3.704, 1.775, 15.101], [5.512, 3.273, 8.365], [0.095, 1.511, 8.197], [9.84, 6.514, 10.738], [5.954, 8.668, 12.135], [1.672, 5.233, 10.998], [2.531, 1.445, 13.92], [6.562, 4.777, 5.84], [5.174, 0.464, 11.092], [9.984, 0.608, 12.347], [8.603, 10.134, 9.222], [9.449, 0.382, 8.099], [4.343, 6.039, 6.165], [8.344, 2.953, 5.362], [9.998, 9.813, 13.441], [5.701, 2.691, 9.844], [5.175, 6.06, 12.098], [0.892, 5.282, 7.035], [4.426, 1.811, 6.123], [4.299, 2.592, 7.546], [5.72, 2.302, 5.275], [7.327, 1.771, 25.36], [0.295, 2.811, 21.602], [2.074, 0.628, 25.78], [0.299, 8.04, 21.722], [3.826, 1.778, 25.36], [5.528, 9.469, 22.138], [9.072, 0.201, 20.559], [2.071, 5.881, 25.788], [0.324, 3.031, 23.781], [9.074, 8.321, 25.729], [2.274, 6.963, 21.647], [2.399, 0.518, 18.252], [3.888, 3.048, 21.638], [5.579, 0.627, 25.783], [0.862, 7.887, 16.634], [7.449, 9.454, 20.602], [8.842, 8.58, 18.092], [7.239, 2.853, 21.512], [2.288, 1.698, 21.435], [0.322, 5.556, 23.973], [3.822, 7.031, 25.358], [1.944, 0.118, 20.258], [9.075, 9.689, 24.251], [8.968, 5.461, 20.251], [7.079, 7.835, 21.647], [5.619, 4.091, 22.173], [0.172, 7.44, 18.343], [9.551, 5.789, 18.242], [9.072, 5.879, 25.79], [0.323, 1.774, 25.361], [5.576, 9.692, 24.255], [8.998, 1.685, 21.896], [5.574, 5.883, 25.787], [1.963, 9.486, 22.081], [8.861, 6.911, 21.861], [3.452, 4.088, 20.026], [7.327, 0.306, 23.962], [5.574, 3.07, 25.735], [9.075, 3.066, 25.743], [2.073, 9.695, 24.251], [2.071, 8.322, 25.723], [0.323, 8.282, 23.77], [7.325, 7.028, 25.36], [0.323, 0.309, 23.965], [9.074, 4.438, 24.268], [7.334, 3.029, 23.782], [5.57, 8.324, 25.729], [5.283, 6.988, 21.322], [3.825, 8.283, 23.771], [0.316, 4.103, 20.073], [1.937, 5.4, 20.372], [1.99, 4.16, 22.187], [3.802, 9.629, 20.134], [5.79, 0.028, 19.996], [9.42, 9.531, 22.161], [7.329, 8.278, 23.773], [3.823, 5.556, 23.974], [7.509, 4.065, 19.98], [3.828, 0.309, 23.967], [5.574, 4.444, 24.265], [2.076, 3.069, 25.735], [0.219, 1.295, 20.038], [9.111, 4.188, 22.066], [0.198, 6.608, 20.351], [0.322, 7.03, 25.357], [2.105, 6.376, 18.654], [3.845, 8.279, 21.694], [9.073, 0.622, 25.781], [0.419, 9.176, 19.916], [7.326, 5.555, 23.974], [2.071, 4.442, 24.264], [3.826, 3.031, 23.778], [5.388, 1.722, 21.219], [0.077, 0.038, 16.838], [5.342, 5.487, 18.928], [7.146, 2.773, 17.655], [10.353, 3.451, 12.334], [9.928, 5.845, 13.342], [2.282, 6.957, 13.253], [7.49, 6.991, 19.693], [1.121, 4.279, 17.15], [3.803, 3.687, 11.744], [8.266, 4.817, 9.319], [3.752, 8.196, 17.262], [6.185, 9.163, 18.5], [6.509, 0.124, 14.336], [6.742, 4.382, 13.72], [6.731, 7.052, 17.108], [7.497, 1.308, 19.839], [8.839, 7.261, 15.502]]}, "structure_after_r2SCAN": {"cell_angstrom": [10.5, 10.5, 31.0], "elements": "O O O O O Si Si O Si Si Si Si O O O O O O Si O O O Si O Si Si O Si Si O O O O O O Si O O O O Si O O O O Si Si Si O O O Si Si Si O O O O O O O Si O O O Si O O Si Si O O Hf Hf O Hf Hf O Hf O O O O O Hf O O O O Hf O O Hf Hf Hf Hf Hf O Hf O O Hf Hf O O O O O O O O Hf O O Hf O Hf O O O O O Hf O O Hf O O O O O Hf O O O O Hf O Hf O O O Hf O O Rb Rb Rb Rb O Rb O Rb Rb Rb Rb O Rb Rb O O Rb", "tags": "111000101010110100111100010011000101110011101011010100111101110001110000212121122211121111122121111122212111222222222221211111122122211121121222111111111111111111", "positions_angstrom": [[7.454, 0.582, 9.854], [1.462, 7.763, 9.967], [9.8, 9.731, 10.237], [3.056, 2.138, 5.332], [9.836, 2.84, 7.624], [6.588, 8.017, 8.581], [9.43, 6.889, 12.28], [6.633, 6.939, 7.377], [2.887, 8.249, 9.427], [5.746, 5.693, 6.889], [6.457, 1.504, 10.788], [9.728, 3.36, 6.07], [1.753, 0.229, 11.472], [3.69, 0.403, 15.92], [7.892, 8.933, 8.427], [1.066, 9.941, 13.902], [4.562, 0.267, 6.499], [6.863, 2.815, 7.565], [6.307, 7.116, 11.654], [3.025, 2.615, 16.351], [8.882, 10.062, 14.555], [6.516, 7.3, 10.008], [1.737, 2.535, 6.165], [1.404, 1.349, 7.242], [3.181, 6.99, 6.745], [0.856, 6.221, 10.097], [0.522, 5.616, 8.574], [4.098, 9.515, 7.366], [0.212, 0.386, 10.932], [3.628, 9.783, 12.981], [2.936, 9.624, 8.517], [5.341, 8.984, 8.255], [10.031, 4.957, 6.195], [9.932, 8.406, 12.673], [1.696, 6.51, 6.344], [2.247, 0.146, 13.05], [3.872, 8.587, 10.66], [5.011, 2.429, 14.487], [3.284, 7.019, 8.379], [5.412, 4.876, 8.25], [4.662, 9.53, 11.723], [0.36, 1.618, 9.825], [7.803, 6.888, 12.258], [1.871, 3.975, 6.934], [7.229, 2.4, 11.804], [6.883, 3.196, 5.97], [6.974, 8.073, 18.157], [3.352, 1.273, 17.359], [3.531, 8.483, 6.243], [4.647, 1.352, 18.27], [0.426, 2.668, 5.21], [3.674, 1.826, 15.015], [5.512, 3.273, 8.365], [0.095, 1.511, 8.197], [9.861, 6.526, 10.731], [5.882, 8.612, 12.243], [1.683, 5.216, 10.965], [2.57, 1.595, 13.746], [6.562, 4.777, 5.84], [5.229, 0.47, 11.226], [9.912, 0.634, 12.324], [8.587, 10.135, 9.216], [9.449, 0.382, 8.099], [4.343, 6.039, 6.165], [8.344, 2.953, 5.362], [9.938, 9.859, 13.436], [5.624, 2.63, 9.816], [5.386, 5.921, 12.047], [0.892, 5.282, 7.035], [4.426, 1.811, 6.123], [4.299, 2.592, 7.546], [5.72, 2.302, 5.275], [6.958, 1.901, 25.229], [-0.064, 2.926, 21.508], [1.705, 0.757, 25.648], [-0.065, 8.181, 21.582], [3.457, 1.907, 25.229], [5.168, 9.608, 21.981], [8.704, 0.36, 20.46], [1.702, 6.011, 25.656], [-0.046, 3.16, 23.65], [8.705, 8.45, 25.598], [1.914, 7.114, 21.493], [2.034, 0.807, 18.137], [3.52, 3.168, 21.522], [5.209, 0.757, 25.652], [0.536, 7.975, 16.469], [7.11, 9.57, 20.462], [8.506, 8.631, 17.896], [6.867, 2.997, 21.396], [1.899, 1.828, 21.325], [-0.048, 5.686, 23.842], [3.452, 7.161, 25.226], [1.582, 0.254, 20.141], [8.705, 9.818, 24.12], [8.608, 5.568, 20.15], [6.721, 7.967, 21.52], [5.246, 4.218, 22.021], [-0.155, 7.454, 18.181], [9.214, 5.827, 18.074], [8.702, 6.009, 25.659], [-0.046, 1.904, 25.229], [5.206, 9.822, 24.123], [8.636, 1.821, 21.796], [5.204, 6.013, 25.656], [1.603, 9.628, 21.94], [8.497, 7.034, 21.719], [3.051, 4.178, 19.882], [6.957, 0.436, 23.831], [5.204, 3.199, 25.603], [8.705, 3.195, 25.612], [1.704, 9.824, 24.12], [1.701, 8.452, 25.592], [-0.046, 8.412, 23.639], [6.955, 7.158, 25.228], [-0.046, 0.439, 23.834], [8.704, 4.568, 24.137], [6.964, 3.158, 23.65], [5.201, 8.453, 25.598], [4.915, 7.14, 21.161], [3.455, 8.413, 23.64], [-0.061, 4.238, 20.004], [1.574, 5.522, 20.281], [1.626, 4.297, 22.054], [3.429, 9.751, 19.971], [5.443, 0.151, 19.903], [9.06, 9.656, 22.021], [6.959, 8.408, 23.642], [3.454, 5.685, 23.843], [7.144, 4.189, 19.842], [3.458, 0.439, 23.836], [5.204, 4.573, 24.134], [1.706, 3.198, 25.604], [-0.152, 1.438, 19.902], [8.719, 4.32, 21.933], [-0.167, 6.741, 20.203], [-0.047, 7.16, 25.226], [1.718, 6.392, 18.487], [3.483, 8.421, 21.571], [8.703, 0.752, 25.65], [0.095, 9.298, 19.753], [6.956, 5.685, 23.842], [1.702, 4.571, 24.132], [3.456, 3.161, 23.647], [5.005, 1.844, 21.087], [-0.29, 0.076, 16.808], [4.986, 5.566, 18.804], [6.794, 2.898, 17.51], [10.764, 3.445, 12.518], [9.931, 5.816, 13.328], [1.783, 7.133, 14.189], [7.124, 7.104, 19.54], [0.741, 3.808, 17.497], [3.851, 3.8, 11.753], [8.198, 4.501, 9.832], [3.398, 8.323, 17.374], [5.887, 9.324, 18.337], [6.257, -0.68, 15.316], [6.866, 4.237, 13.713], [6.347, 7.228, 16.935], [7.13, 1.445, 19.735], [8.528, 7.148, 15.406]]}, "run_times": ["melt and quench of 2 cells with the learned potential PET-MAD, 64 runs (162 atoms): 3,650 to 7,437 s each on 4 vCPUs (AMD EPYC).", "r²SCAN relaxation, 106 runs (162 atoms): 187 to 972 s each on 16 vCPUs (AMD EPYC, Intel Xeon).", "HSE06 single point, 4 runs (162 atoms): 448 to 1,031 s each on 16 vCPUs (AMD EPYC, Intel Xeon).", "r²SCAN relaxation (162 atoms): 435 s on 16 vCPUs (AMD EPYC)."]}